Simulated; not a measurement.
{"material": "amorphous Si₀.₈Sc₀.₂O₁.₆₃N₀.₁₈ on monolayer WSe₂", "family": "amorphous insulators on monolayer channels", "design": {"channel": "WSe2", "host": "Si", "guest": "Sc", "share": 0.2, "nitrogen": 0.1}, "what": "one periodic stack of amorphous Si₀.₈Sc₀.₂O₁.₆₃N₀.₁₈ and monolayer WSe₂, with two interfaces", "formula": "Sc10W12H8N10O84Se24Si40", "method": "A stack is periodic, with one perfect trigonal prismatic sheet of 12 formula units between the two faces of a film of the insulator. The film was melted and quenched alone by the learned potential PET-MAD, with every mass set to 25 u, and four hydrogens on each face, which extra anions balance (two H₂O in an oxide). Restraints kept it within 21 Å, the anions apart, and each hydrogen on an anion near its face. That potential, with D3's dispersion, laid the sheet on the film and set the stack's height. Then r²SCAN+rVV10 relaxed its atoms for up to about eight steps at Γ, and r²SCAN at one other k-point lined up the sheet and the film's middle by the potentials at their atoms. The insulator's edges are medians over 6 cells of the glass alone, which PET-MAD quenched and r²SCAN relaxed. They are from PBE0 with 1/ε∞ of exact exchange, in one snapshot of PET-MAD's zero-point and 300 K vibrations. The sheet is cut from the 2H crystal, as r²SCAN+rVV10 relaxes that. Its edges are the free sheet's in HSE06, each moved as spin–orbit coupling moves r²SCAN's. The code is our DFT code, but for the crystal, the spin–orbit shifts and the glass's ε∞, which are VASP's.", "check_against_measurements": {"summary": "This method failed its check, against 20 barriers for holes by photoemission on MoS₂ and WS₂ of one or more layers. A change of insulator was 1.31 eV off (root mean square), where 0.5 was allowed and predicting no change gives 1.28. The values were 1.0 eV off, and the worst, one each of TiO₂ and ZnO, 2.5 eV. Three changes of channel on silica were 0.95 eV off, against 0.57. Six conduction edges by internal photoemission were from 0.4 eV too low to 1.4 eV too high. These figures are from before hydrogen was tethered to the anions in the melt. The channel's gap, which the barrier for electrons subtracts, is unchecked, as are the density, the permittivity and the bonds.", "properties": {}}, "caveats": ["The barriers rest on the dipoles of the film's faces, which the potential and the assumed amount of hydrogen set, and the standard errors leave that out. The potential feels no long-range field, and nothing keeps a film unpolarised. So a stack's barriers are for the film's middle, between faces whose own can differ by 2 eV. An insulator that is grown on a sheet may meet it quite differently, and its screening of the sheet's gap isn't included.", "A stack has a gap if r²SCAN gives it over 0.3 eV at its one k-point. The others are averaged in, and the mean is unsound if they are the majority.", "By our own rule, a cell is partly crystallised if its cations' strongest Bragg peak is over half a perfect crystal's. Glassy ones have 0.15 to 0.4 of it, and some lie between.", "The hybrid's gaps of these glasses can miss those of real films by about 2 eV either way. Silica's is 9.9 eV against a measured 8.9 (Afanas'ev and Stesmans, 2000).", "The quick quench leaves defects in some films, such as molecules of water, or silicon with under four anions."], "against_photoemission": "This very pair wasn't compared. In the check's SiO₂ on multilayer WSe₂, the insulator's conduction edge over the channel's valence edge is 0.41 eV below one group's measured value. Nitrogen moves the valence edge, and this design may miss by another amount.", "this_stack": {"electron_barrier_ev": 1.231, "hole_barrier_ev": 4.422, "r2scan_gap_at_one_k_point_ev": 1.711}, "mean_of_all_stacks": {"electron_barrier_ev": 1.997, "hole_barrier_ev": 3.656, "percent_with_a_gap": 100.0}, "partly_crystallised": false, "strongest_bragg_peak_of_the_cations": 0.169, "closest_pair_across_without_hydrogen": {"atoms": "Se–O", "angstrom": 2.96}, "hydrogens_on_no_anion": 0, "quench_ps": 13.8, "structure_from_learned_potential": {"lattice_angstrom": [[11.424, 0.0, 0.0], [-5.712, 9.894, 0.0], [0.0, 0.0, 27.763]], "sites_fractional": [["W", 0.1861, 0.6684, 0.0594], ["Se", 0.8541, 0.3338, 0.0], ["Se", 0.8521, 0.335, 0.1196], ["W", 0.3527, 0.001, 0.0593], ["Se", 0.02, 0.6682, 0.9992], ["Se", 0.0188, 0.6676, 0.1193], ["W", 0.1868, 0.1685, 0.0603], ["Se", 0.8529, 0.8358, 0.9995], ["Se", 0.852, 0.8335, 0.1194], ["W", 0.353, 0.5021, 0.0595], ["Se", 0.0213, 0.1688, 0.0012], ["Se", 0.0193, 0.168, 0.1201], ["W", 0.5184, 0.8347, 0.0594], ["Se", 0.1858, 0.5011, 0.9998], ["Se", 0.1869, 0.5028, 0.1197], ["W", 0.5197, 0.3342, 0.0591], ["Se", 0.186, 0.002, 0.9998], ["Se", 0.1852, 0.9999, 0.119], ["W", 0.6863, 0.6681, 0.0591], ["Se", 0.3524, 0.3345, 0.9999], ["Se", 0.3547, 0.3361, 0.1194], ["W", 0.8529, 0.0014, 0.06], ["Se", 0.5193, 0.6683, 0.9993], ["Se", 0.5199, 0.6689, 0.1188], ["W", 0.6858, 0.1681, 0.0596], ["Se", 0.3525, 0.8347, 0.9992], ["Se", 0.3522, 0.8349, 0.1194], ["W", 0.8537, 0.5014, 0.059], ["Se", 0.5197, 0.1675, 0.9994], ["Se", 0.519, 0.1681, 0.1193], ["W", 0.0187, 0.8339, 0.0593], ["Se", 0.6865, 0.5011, 0.9991], ["Se", 0.6871, 0.5009, 0.1182], ["W", 0.0201, 0.3353, 0.0603], ["Se", 0.6862, 0.0014, 0.0002], ["Se", 0.6853, 0.0014, 0.1195], ["O", 0.5984, 0.3965, 0.4691], ["O", 0.4033, 0.2396, 0.6232], ["O", 0.6221, 0.5307, 0.3919], ["Si", 0.7872, 0.2247, 0.7246], ["O", 0.2739, 0.0426, 0.2317], ["O", 0.1092, 0.5212, 0.8039], ["O", 0.0654, 0.6752, 0.75], ["Sc", 0.2238, 0.1879, 0.4733], ["O", 0.2409, 0.1663, 0.7741], ["O", 0.1195, 0.9883, 0.4874], ["Si", 0.2167, 0.681, 0.4879], ["N", 0.02, 0.6866, 0.5822], ["O", 0.3847, 0.0948, 0.3178], ["Si", 0.2677, 0.0395, 0.7561], ["O", 0.4867, 0.7177, 0.8272], ["O", 0.9885, 0.7233, 0.4821], ["Si", 0.4381, 0.6981, 0.5492], ["Sc", 0.1244, 0.7598, 0.8364], ["Si", 0.671, 0.127, 0.6299], ["O", 0.8041, 0.0015, 0.8235], ["Si", 0.8863, 0.4994, 0.3597], ["O", 0.5944, 0.5448, 0.8158], ["O", 0.2069, 0.5464, 0.7162], ["O", 0.7608, 0.8173, 0.3668], ["N", 0.6726, 0.2769, 0.6267], ["O", 0.5987, 0.4823, 0.2991], ["N", 0.9017, 0.5436, 0.6716], ["Si", 0.8963, 0.0512, 0.4968], ["O", 0.9809, 0.0297, 0.3654], ["O", 0.1401, 0.8829, 0.3067], ["Si", 0.6989, 0.9174, 0.5728], ["O", 0.445, 0.5739, 0.7487], ["O", 0.3943, 0.0565, 0.5586], ["O", 0.1741, 0.1279, 0.3025], ["O", 0.7924, 0.167, 0.6699], ["Si", 0.0206, 0.9468, 0.7012], ["Si", 0.6744, 0.7822, 0.3183], ["O", 0.7956, 0.4236, 0.3143], ["O", 0.0518, 0.0889, 0.85], ["Si", 0.4024, 0.7996, 0.8251], ["O", 0.503, 0.9622, 0.8206], ["O", 0.5964, 0.8028, 0.5355], ["O", 0.85, 0.9624, 0.5508], ["O", 0.5763, 0.3911, 0.5608], ["O", 0.0545, 0.471, 0.6261], ["Si", 0.3916, 0.0019, 0.5017], ["O", 0.2771, 0.3701, 0.4446], ["Si", 0.9746, 0.6228, 0.5265], ["Si", 0.3633, 0.5787, 0.7029], ["Si", 0.9297, 0.1232, 0.8554], ["O", 0.0827, 0.5696, 0.5159], ["O", 0.1708, 0.6476, 0.4333], ["O", 0.9776, 0.7153, 0.8774], ["O", 0.2064, 0.7135, 0.3441], ["N", 0.1666, 0.9383, 0.8033], ["Si", 0.6325, 0.0124, 0.3482], ["O", 0.5729, 0.2291, 0.8115], ["Si", 0.1726, 0.6228, 0.7583], ["O", 0.5749, 0.5465, 0.2111], ["Si", 0.114, 0.7934, 0.3551], ["Si", 0.3157, 0.1318, 0.5794], ["O", 0.4096, 0.5589, 0.5716], ["Si", 0.0356, 0.6029, 0.6313], ["Sc", 0.3667, 0.0784, 0.392], ["O", 0.978, 0.0067, 0.6569], ["O", 0.4139, 0.0547, 0.7486], ["O", 0.8162, 0.5779, 0.2405], ["Si", 0.9262, 0.647, 0.7202], ["Si", 0.1586, 0.5801, 0.3818], ["Si", 0.5413, 0.0917, 0.7857], ["O", 0.1829, 0.9992, 0.705], ["O", 0.7233, 0.2241, 0.8962], ["O", 0.3792, 0.3919, 0.3541], ["O", 0.4049, 0.7871, 0.591], ["O", 0.2327, 0.1453, 0.397], ["N", 0.9499, 0.3149, 0.7405], ["O", 0.2876, 0.2308, 0.5466], ["O", 0.531, 0.9986, 0.4967], ["N", 0.6944, 0.0669, 0.5759], ["O", 0.5326, 0.9926, 0.652], ["Sc", 0.2098, 0.8405, 0.5937], ["O", 0.9446, 0.7852, 0.6982], ["Si", 0.6847, 0.5859, 0.254], ["O", 0.5574, 0.2769, 0.2371], ["O", 0.7159, 0.3225, 0.7211], ["Si", 0.5514, 0.645, 0.7933], ["N", 0.9703, 0.9835, 0.758], ["Si", 0.9644, 0.3751, 0.7985], ["O", 0.8471, 0.4025, 0.8178], ["O", 0.1762, 0.0073, 0.5988], ["O", 0.6146, 0.8843, 0.3107], ["O", 0.3117, 0.4516, 0.6671], ["O", 0.6492, 0.8526, 0.626], ["Sc", 0.4048, 0.7444, 0.3449], ["Si", 0.1232, 0.8626, 0.4641], ["N", 0.2908, 0.5591, 0.3762], ["O", 0.8203, 0.5057, 0.5252], ["O", 0.5487, 0.2711, 0.3825], ["O", 0.9787, 0.271, 0.8351], ["O", 0.3491, 0.674, 0.5019], ["O", 0.0465, 0.16, 0.5105], ["O", 0.8733, 0.1065, 0.9092], ["Sc", 0.0797, 0.3609, 0.672], ["O", 0.1291, 0.288, 0.3642], ["O", 0.961, 0.665, 0.3549], ["O", 0.66, 0.1354, 0.3164], ["O", 0.1173, 0.2622, 0.6159], ["O", 0.3128, 0.753, 0.7739], ["Si", 0.7442, 0.4089, 0.6716], ["Si", 0.6764, 0.1128, 0.5187], ["Si", 0.2439, 0.0376, 0.2891], ["Si", 0.2693, 0.4049, 0.3895], ["O", 0.6724, 0.101, 0.7563], ["O", 0.5283, 0.6486, 0.3326], ["Si", 0.8163, 0.9181, 0.7803], ["O", 0.6884, 0.7802, 0.7675], ["O", 0.8651, 0.9528, 0.4508], ["Sc", 0.3122, 0.3826, 0.6], ["Si", 0.1323, 0.1495, 0.3562], ["O", 0.6765, 0.2512, 0.5178], ["Si", 0.5669, 0.3369, 0.6148], ["Sc", 0.0401, 0.0772, 0.5914], ["O", 0.7988, 0.4535, 0.4095], ["O", 0.7286, 0.741, 0.2719], ["Si", 0.6403, 0.4069, 0.4131], ["Sc", 0.6901, 0.4315, 0.8], ["O", 0.2893, 0.7689, 0.8649], ["O", 0.1745, 0.7334, 0.6521], ["Si", 0.6706, 0.3884, 0.5171], ["O", 0.6283, 0.4507, 0.6573], ["Sc", 0.6003, 0.2663, 0.3047], ["Si", 0.5023, 0.8401, 0.6401], ["O", 0.4842, 0.9298, 0.3746], ["O", 0.3858, 0.1088, 0.4657], ["Si", 0.5292, 0.5074, 0.3457], ["O", 0.0089, 0.4663, 0.3681], ["O", 0.441, 0.7303, 0.6817], ["O", 0.8001, 0.5782, 0.7548], ["O", 0.7543, 0.0371, 0.3847], ["N", 0.1726, 0.8827, 0.4054], ["Si", 0.1059, 0.048, 0.8026], ["N", 0.2489, 0.8444, 0.5004], ["Si", 0.8419, 0.9631, 0.3938], ["O", 0.7969, 0.1129, 0.4888], ["H", 0.2007, 0.0104, 0.209], ["H", 0.4802, 0.2004, 0.2227], ["H", 0.8317, 0.5229, 0.2646], ["H", 0.5324, 0.4494, 0.2062], ["H", 0.6342, 0.1733, 0.8822], ["H", 0.942, 0.6857, 0.9091], ["H", 0.7735, 0.2918, 0.8712], ["H", 0.8117, 0.1441, 0.9108]]}, "structure_after_r2scan": {"lattice_angstrom": [[11.424, 0.0, 0.0], [-5.712, 9.894, 0.0], [0.0, 0.0, 27.763]], "sites_fractional": [["W", 0.2076, 0.6653, 0.0575], ["Se", 0.8754, 0.3312, 0.9977], ["Se", 0.874, 0.332, 0.1181], ["W", 0.3741, 0.9976, 0.0577], ["Se", 0.041, 0.6648, 0.9971], ["Se", 0.0404, 0.6645, 0.1176], ["W", 0.2083, 0.1655, 0.0583], ["Se", 0.8736, 0.8321, 0.9971], ["Se", 0.8733, 0.8306, 0.1178], ["W", 0.3745, 0.4986, 0.0577], ["Se", 0.0431, 0.1655, 0.9985], ["Se", 0.0408, 0.1645, 0.1184], ["W", 0.5396, 0.8314, 0.0576], ["Se", 0.2072, 0.4978, 0.9976], ["Se", 0.2081, 0.4991, 0.1179], ["W", 0.5409, 0.3315, 0.0575], ["Se", 0.2073, 0.9986, 0.9977], ["Se", 0.206, 0.9964, 0.1173], ["W", 0.7071, 0.6649, 0.0573], ["Se", 0.3739, 0.3314, 0.9976], ["Se", 0.3753, 0.3324, 0.1181], ["W", 0.8745, 0.9983, 0.0578], ["Se", 0.5401, 0.665, 0.9972], ["Se", 0.541, 0.6662, 0.1173], ["W", 0.7076, 0.1654, 0.0578], ["Se", 0.3738, 0.8316, 0.9972], ["Se", 0.3736, 0.8312, 0.118], ["W", 0.8746, 0.4979, 0.0573], ["Se", 0.5405, 0.1643, 0.9976], ["Se", 0.5404, 0.1647, 0.1178], ["W", 0.0394, 0.8305, 0.0573], ["Se", 0.7076, 0.4979, 0.9971], ["Se", 0.7087, 0.4983, 0.1171], ["W", 0.0411, 0.3315, 0.0582], ["Se", 0.7063, 0.9975, 0.9983], ["Se", 0.7071, 0.9981, 0.1179], ["O", 0.594, 0.4003, 0.4702], ["O", 0.3962, 0.2382, 0.625], ["O", 0.6221, 0.5329, 0.3919], ["Si", 0.7826, 0.2257, 0.725], ["O", 0.271, 0.0419, 0.2333], ["O", 0.1046, 0.5254, 0.8035], ["O", 0.058, 0.6763, 0.7495], ["Sc", 0.2183, 0.1886, 0.4741], ["O", 0.2372, 0.1664, 0.7725], ["O", 0.1129, 0.9884, 0.4891], ["Si", 0.2102, 0.6813, 0.489], ["N", 0.0183, 0.6883, 0.583], ["O", 0.3796, 0.0981, 0.3195], ["Si", 0.2633, 0.0389, 0.7551], ["O", 0.4799, 0.7236, 0.827], ["O", 0.9828, 0.7239, 0.4829], ["Si", 0.4335, 0.6993, 0.5496], ["Sc", 0.1133, 0.7595, 0.8359], ["Si", 0.6655, 0.1266, 0.6305], ["O", 0.8045, 0.007, 0.824], ["Si", 0.8827, 0.4999, 0.3621], ["O", 0.5902, 0.5517, 0.8174], ["O", 0.2021, 0.5483, 0.7165], ["O", 0.7578, 0.8174, 0.3657], ["N", 0.6667, 0.2763, 0.627], ["O", 0.5919, 0.4809, 0.2994], ["N", 0.8964, 0.5437, 0.6715], ["Si", 0.8899, 0.0501, 0.4966], ["O", 0.9762, 0.0326, 0.367], ["O", 0.1362, 0.8848, 0.3087], ["Si", 0.694, 0.9188, 0.5729], ["O", 0.4397, 0.5763, 0.7496], ["O", 0.3903, 0.0586, 0.5599], ["O", 0.1692, 0.129, 0.3037], ["O", 0.7861, 0.1651, 0.6705], ["Si", 0.015, 0.9462, 0.7011], ["Si", 0.6687, 0.7813, 0.3177], ["O", 0.7888, 0.4241, 0.3176], ["O", 0.0525, 0.0919, 0.8495], ["Si", 0.3946, 0.8043, 0.8251], ["O", 0.4939, 0.9672, 0.8209], ["O", 0.5914, 0.8043, 0.5356], ["O", 0.8447, 0.9632, 0.551], ["O", 0.5656, 0.3852, 0.5614], ["O", 0.0514, 0.4722, 0.6266], ["Si", 0.3856, 0.0028, 0.503], ["O", 0.2728, 0.3716, 0.4463], ["Si", 0.9685, 0.6242, 0.5275], ["Si", 0.3583, 0.5798, 0.7037], ["Si", 0.9318, 0.1281, 0.8558], ["O", 0.0751, 0.5695, 0.5165], ["O", 0.1656, 0.6478, 0.4344], ["O", 0.9475, 0.7047, 0.8679], ["O", 0.2029, 0.7149, 0.3454], ["N", 0.163, 0.9393, 0.8024], ["Si", 0.626, 0.0113, 0.3485], ["O", 0.5684, 0.2355, 0.8108], ["Si", 0.1675, 0.6267, 0.758], ["O", 0.571, 0.5408, 0.2102], ["Si", 0.1108, 0.7945, 0.3567], ["Si", 0.3097, 0.1319, 0.5809], ["O", 0.4068, 0.5609, 0.5724], ["Si", 0.0314, 0.6032, 0.6319], ["Sc", 0.363, 0.0806, 0.393], ["O", 0.9732, 0.0075, 0.6568], ["O", 0.4116, 0.0593, 0.7473], ["O", 0.8135, 0.5792, 0.2428], ["Si", 0.9182, 0.6466, 0.72], ["Si", 0.1548, 0.581, 0.383], ["Si", 0.5366, 0.0968, 0.7858], ["O", 0.1771, 0.9957, 0.7041], ["O", 0.7206, 0.2186, 0.8954], ["O", 0.3773, 0.3925, 0.3565], ["O", 0.3999, 0.7877, 0.5913], ["O", 0.2274, 0.1459, 0.3984], ["N", 0.946, 0.3173, 0.7403], ["O", 0.2776, 0.2291, 0.5486], ["O", 0.5254, 0.0008, 0.4974], ["N", 0.6892, 0.0681, 0.5762], ["O", 0.5264, 0.9926, 0.6523], ["Sc", 0.207, 0.8424, 0.5955], ["O", 0.936, 0.7842, 0.6979], ["Si", 0.6781, 0.5825, 0.2536], ["O", 0.5549, 0.2798, 0.2385], ["O", 0.7111, 0.3217, 0.7205], ["Si", 0.546, 0.6505, 0.7944], ["N", 0.9663, 0.9838, 0.758], ["Si", 0.9618, 0.3775, 0.7985], ["O", 0.8428, 0.4021, 0.8174], ["O", 0.1704, 0.0069, 0.5997], ["O", 0.6079, 0.8832, 0.3111], ["O", 0.3076, 0.4528, 0.6678], ["O", 0.6446, 0.8541, 0.6262], ["Sc", 0.4006, 0.7439, 0.3444], ["Si", 0.1175, 0.8639, 0.4652], ["N", 0.287, 0.56, 0.3768], ["O", 0.8123, 0.5102, 0.5287], ["O", 0.5452, 0.2717, 0.3845], ["O", 0.9802, 0.2749, 0.8343], ["O", 0.3426, 0.6737, 0.5027], ["O", 0.04, 0.161, 0.5097], ["O", 0.8807, 0.114, 0.91], ["Sc", 0.0752, 0.3625, 0.6731], ["O", 0.1267, 0.2903, 0.3653], ["O", 0.9581, 0.6658, 0.3575], ["O", 0.6534, 0.1348, 0.3171], ["O", 0.1119, 0.2631, 0.6169], ["O", 0.3068, 0.7578, 0.7733], ["Si", 0.739, 0.4092, 0.6717], ["Si", 0.6716, 0.1147, 0.519], ["Si", 0.2392, 0.0389, 0.29], ["Si", 0.2666, 0.4065, 0.3908], ["O", 0.6684, 0.104, 0.7575], ["O", 0.5234, 0.6484, 0.3339], ["Si", 0.8129, 0.9216, 0.7809], ["O", 0.6825, 0.785, 0.7683], ["O", 0.8565, 0.9492, 0.4512], ["Sc", 0.3053, 0.3838, 0.6006], ["Si", 0.1278, 0.1509, 0.3573], ["O", 0.6758, 0.2554, 0.5174], ["Si", 0.5595, 0.3346, 0.6159], ["Sc", 0.0355, 0.0791, 0.5914], ["O", 0.7964, 0.4541, 0.4124], ["O", 0.7178, 0.7375, 0.271], ["Si", 0.6379, 0.4089, 0.4143], ["Sc", 0.688, 0.4383, 0.8034], ["O", 0.2791, 0.7707, 0.8641], ["O", 0.1695, 0.7337, 0.6533], ["Si", 0.6649, 0.3901, 0.5181], ["O", 0.6227, 0.4506, 0.6574], ["Sc", 0.5949, 0.2672, 0.3055], ["Si", 0.4976, 0.8407, 0.6405], ["O", 0.4769, 0.9282, 0.3745], ["O", 0.3786, 0.1097, 0.4675], ["Si", 0.5263, 0.5079, 0.3464], ["O", 0.0051, 0.4663, 0.3695], ["O", 0.4362, 0.7311, 0.682], ["O", 0.7906, 0.5746, 0.7539], ["O", 0.7464, 0.034, 0.3854], ["N", 0.1696, 0.885, 0.407], ["Si", 0.1034, 0.0498, 0.802], ["N", 0.2433, 0.8451, 0.5019], ["Si", 0.8353, 0.9613, 0.394], ["O", 0.7896, 0.1107, 0.489], ["H", 0.2012, 0.003, 0.2092], ["H", 0.4936, 0.2036, 0.2191], ["H", 0.828, 0.5234, 0.2665], ["H", 0.532, 0.4444, 0.2041], ["H", 0.6275, 0.1659, 0.8855], ["H", 0.9095, 0.6899, 0.8997], ["H", 0.7642, 0.2842, 0.8694], ["H", 0.8143, 0.1456, 0.9119]]}, "definitions": "The barrier for holes is the channel's valence edge less the insulator's, and that for electrons is the insulator's conduction edge less the channel's. By our own rule, the glass's valence edge passes over one filled level for every 20 anions, which in oxides usually puts it 0.2 to 0.7 eV under the highest, and with nitrogen can put it further. Its conduction edge passes over up to as many empty levels that are spread over fewer than ten atoms.", "run_times": ["r²SCAN and HSE06 on the channel in our DFT code, 2 runs (3 to 12 atoms): 24 to 45 s each on 16 vCPUs (AMD EPYC, Intel Xeon).", "melt, quench and vibrations of the glass with PET-MAD, 6 runs (115 atoms): 2,435 to 3,350 s each on 4 vCPUs (AMD EPYC).", "r²SCAN relaxation of the glass in our DFT code, 6 runs (115 atoms): 192 to 335 s each on 16 vCPUs (AMD EPYC, Intel Xeon).", "levels of the glass in our DFT code, once with HSE06 and twice with dielectric-dependent PBE0, 6 runs (115 atoms): 290 to 438 s each on 16 vCPUs (AMD EPYC, Intel Xeon).", "melt and quench of the film with PET-MAD, 16 runs (152 atoms): 2,594 to 3,321 s each on 4 vCPUs (AMD EPYC).", "relaxation of the sheet on the film with PET-MAD and D3, 16 runs (188 atoms): 354 to 867 s each on 4 vCPUs (AMD EPYC, Intel Xeon).", "r²SCAN+rVV10 relaxation of the stack in our DFT code, 16 runs (188 atoms): 85 to 270 s each on 16 vCPUs (AMD EPYC, Intel Xeon)."]}